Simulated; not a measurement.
{"formula": "C8H2Cl2O4Zn", "space_group": "P2_1/c", "property": "Bader charges", "method": {"name": "r²SCAN+rVV10, with Bader's analysis of the density", "program": "our DFT code", "known_error": "In our tests on over 100 crystals, our DFT code's and VASP's mean charges of an element differed by 0.01 e in the median, and by about 0.3 e at most, in perchlorates, where our DFT code's match a calculation with all the electrons."}, "notes": ["Sites are numbered by element in the order of the structure's list, and are given only where an element's atoms differ by 0.05 e or more.", "A Bader charge is not an oxidation state: in a salt it's usually smaller, and in an alloy it also counts how the atoms share the space.", "Our own script averages the atoms' charges, and gives any maximum of the density on a bond between two like atoms of a non-metal or metalloid to those atoms.", "The remaining notes are on the crystal's structure and ground state.", "The gap in r²SCAN+rVV10 is typically 20 to 30% too narrow, by our tests."], "values": {"mean_charges_e": {"Zn": 1.44, "H": 0.1, "C": 0.48, "O": -1.27, "Cl": -0.2}, "charges_of_unlike_sites_e": {"C1": 1.72, "C2": 1.78, "C3": 0.04, "C4": -0.01, "C5": 0.05, "C6": 0.03, "C7": 0.1, "C8": 0.1, "O1": -1.24, "O2": -1.29, "O3": -1.27, "O4": -1.26}, "mean_basin_volumes_Å3": {"Zn": 10.2, "H": 6.4, "C": 8.5, "O": 14.7, "Cl": 31.9}}, "structure": {"cell": {"a": 16.872, "b": 7.081, "c": 7.336, "beta": 98.01}, "sites": [["Zn", "4e", 0.0646, 0.2329, 0.1554], ["H", "4e", 0.2202, 0.1477, 0.9611], ["H", "4e", 0.3044, 0.4812, 0.041], ["C", "4e", 0.0951, 0.5914, 0.4025], ["C", "4e", 0.1478, 0.5086, 0.941], ["C", "4e", 0.181, 0.6402, 0.4516], ["C", "4e", 0.2051, 0.6712, 0.9713], ["C", "4e", 0.2385, 0.4983, 0.48], ["C", "4e", 0.2851, 0.6269, 0.0236], ["C", "4e", 0.3184, 0.5418, 0.5327], ["C", "4e", 0.3419, 0.7308, 0.5575], ["O", "4e", 0.0492, 0.7271, 0.3477], ["O", "4e", 0.0712, 0.0776, 0.9158], ["O", "4e", 0.1111, 0.0364, 0.572], ["O", "4e", 0.1466, 0.0775, 0.2907], ["Cl", "4e", 0.3878, 0.1375, 0.0695], ["Cl", "4e", 0.4393, 0.7076, 0.132]], "relaxed_in": "r²SCAN+rVV10", "starting_structure": "a measured one from the Crystallography Open Database"}, "ground_state": {"method": "r²SCAN+rVV10", "program": "our DFT code", "energy_above_hull_meV_per_atom": 252, "magnetic_order": "none"}, "run_times": {"this_property": ["Our DFT code, r²SCAN+rVV10 single point with Bader charges (68 atoms, 50 k-points): 61 s on 16 vCPUs (AMD EPYC)."]}}